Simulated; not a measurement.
{"formula": "Hf3CoRh2", "space_group": "P4/mmm", "property": "Bader charges", "method": {"name": "r²SCAN, with Bader's analysis of the density", "program": "our DFT code", "known_error": "In our tests on over 100 crystals, our DFT code's and VASP's mean charges of an element differed by 0.01 e in the median, and by about 0.3 e at most, in perchlorates, where our DFT code's match a calculation with all the electrons."}, "notes": ["Sites are numbered by element in the order of the structure's list, and are given only where an element's atoms differ by 0.05 e or more.", "A Bader charge is not an oxidation state: in a salt it's usually smaller, and in an alloy it also counts how the atoms share the space.", "Our own script averages the atoms' charges, and gives any maximum of the density on a bond between two like atoms of a non-metal or metalloid to those atoms.", "Electrons between the atoms, as in an electride, count as an atom's unless the density has a maximum there.", "The values leave out spin–orbit coupling.", "The remaining notes are on the crystal's structure and ground state.", "r²SCAN puts the magnetic metals Cr, Fe and Co too low in energy beside many of their compounds, so one that has been made can seem unstable, most of all where that element is among its competing phases.", "r²SCAN can give a metal moments that are too large, or that the real one lacks, and can choose the wrong order."], "structure": {"cell": {"a": 3.24, "c": 9.619}, "sites": [["Hf", "1a", 0, 0, 0], ["Hf", "2g", 0, 0, 0.3383], ["Co", "1d", 0.5, 0.5, 0.5], ["Rh", "2h", 0.5, 0.5, 0.1659]], "relaxed_in": "r²SCAN", "starting_structure": "a calculated one from the Alexandria database"}, "values": {"mean_charges_e": {"Hf": 1.52, "Co": -1.27, "Rh": -1.65}, "charges_of_unlike_sites_e": {"Hf1": 1.63, "Hf2": 1.47}, "mean_basin_volumes_Å3": {"Hf": 13.6, "Co": 17.8, "Rh": 21.2}}, "ground_state": {"method": "r²SCAN", "program": "our DFT code", "energy_above_hull_meV_per_atom": 36, "magnetic_order": "antiferromagnetic"}, "run_times": {"this_property": ["Our DFT code, r²SCAN single point with Bader charges (12 atoms, 484 k-points, spin-polarised): 44 s on 16 vCPUs (AMD EPYC)."]}}